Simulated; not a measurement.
{"formula": "Na3MnNp2Te6", "space_group": "C2/m", "property": "relaxed structure and formation energy", "method": {"name": "r²SCAN+rVV10", "program": "dft", "known_error": "On compounds of Pa to Cm in our tests, with or without rVV10, it missed over 50 measured formation enthalpies by 0.07 to 0.08 eV per atom and 147 volumes by 2.2% on average."}, "notes": ["A learned potential took the relaxation's first steps, and DFT finished it. No distortion of lower symmetry was looked for, except any that an order of spins or orbitals brings, so the crystal may be unstable against one.", "The values with spin–orbit coupling rest on a further run, with no atom moved and the spins started along c. All the others leave it out. With Pa to Cm we haven't tested the coupling's effect on the formation energy against measurement, and it can differ much between functionals and between programs.", "The hull is built from a list of measured and predicted phases of these elements, in the same method. Most of those were relaxed by a learned potential and then loosely by DFT, which in a few left the potential's cell as it was.", "In our tests the cohesive energies of 22 transition metals missed by 0.4 eV per atom on average, and a compound carries its elements' errors in proportion.", "In our tests the cohesive energies of Th to Cm missed by up to 1 eV per atom.", "The states at the Fermi level are averaged over about 0.1 eV.", "A label such as Na1 counts that element's sites, in the structure's order.", "The formation energy is relative to bcc Na, antiferromagnetic δ-Mn (lower in r²SCAN+rVV10 than its usual form), α-Np and trigonal Te.", "Our list of phases has no other structure of this formula, so none was compared.", "A partly filled 5f shell has several states in r²SCAN, and a calculation can end in one that is up to 0.1 eV per atom above the lowest, with another gap and another ranking of the magnetic orders. In our tests, r²SCAN's volumes for metals with moments on uranium, plutonium or americium ran from 6% too small to 15% too large.", "The moments on neptunium are the spins alone, without the orbital moment, which opposes the spin and is usually as large or larger. The real moments on neptunium, and their order, may be quite different, and in many such metals they vanish.", "Neptunium has no stable isotope, so this crystal is radioactive.", "r²SCAN+rVV10 can give a metal moments that are too large, or that the real one lacks, and can choose the wrong order."], "caution": "Some of these results are doubtful; see the notes after them.", "values": {"formation_energy_eV_per_atom": -1.112, "energy_above_hull_meV_per_atom": 28, "cohesive_energy_eV_per_atom": 3.75, "band_gap_eV": 0.0, "states_at_fermi_level_per_eV_per_atom": 0.23, "unenhanced_sommerfeld_coefficient_mJ_per_K2_per_mol_of_atoms": 0.54, "density_g_per_cm3": 6.13, "volume_Å3_per_atom": 30.76, "magnetic_order": "ferromagnetic", "kind_of_order_is_decided_in_this_method": false, "net_moment_μB_per_formula_unit": 12.0, "formation_energy_with_spin_orbit_eV_per_atom": -1.086, "band_gap_with_spin_orbit_eV": 0.0, "states_at_fermi_level_with_spin_orbit_per_eV_per_atom": 0.24, "dimensions_of_bonding": 3, "is_polar": false, "nearest_neighbours_Å": {"Mn–Te": 2.97, "Np–Te": 3.1, "Na–Te": 3.18}, "neighbours": {"Na1": "6 Te (4 at 3.18 and 2 at 3.30 Å) [NaTe₆ octahedron, angles 83 to 97°]", "Na2": "6 Te (2 at 3.18, 2 at 3.21 and 2 at 3.26 Å) [NaTe₆ octahedron, angles 82 to 96°]", "Mn": "6 Te at 2.97 Å [MnTe₆ octahedron]", "Np": "6 Te (4 at 3.10 and 2 at 3.11 Å) [NpTe₆ octahedron, angles 85 to 93°]", "Te1": "1 Mn at 2.97 Å, 2 Np at 3.10 Å and 3 Na (2 at 3.21 and 1 at 3.30 Å)", "Te2": "1 Mn at 2.97 Å, 2 Np at 3.10 and 3.11 Å and 3 Na (2 at 3.18 and 1 at 3.26 Å)"}, "lowest_mixture_of_other_formulas": [{"formula": "NaNpTe2", "space_group": "R-3m", "share_of_atoms": 0.556, "formation_energy_eV_per_atom": -1.338, "structure_is_from": "Alexandria"}, {"formula": "Na2MnTe2", "space_group": "Ibam", "share_of_atoms": 0.278, "formation_energy_eV_per_atom": -0.93, "structure_is_by_analogy": true}, {"formula": "NpTe3", "space_group": "Cmcm", "share_of_atoms": 0.111, "formation_energy_eV_per_atom": -0.961, "structure_is_from": "the Materials Project"}, {"formula": "MnTe", "space_group": "P4/nmm", "share_of_atoms": 0.056, "formation_energy_eV_per_atom": -0.568, "structure_is_from": "our own calculations"}], "energy_above_that_mixture_meV_per_atom": 28}, "structure": {"cell": {"a": 7.588, "b": 13.172, "c": 7.811, "beta": 108.98}, "sites": [["Na", "2a", 0, 0, 0], ["Na", "4g", 0, 0.3287, 0], ["Mn", "2d", 0, 0.5, 0.5], ["Np", "4h", 0, 0.166, 0.5], ["Te", "4i", 0.2589, 0, 0.7322], ["Te", "8j", 0.2366, 0.3401, 0.7316]], "relaxed_in": "r²SCAN+rVV10", "before_relaxation": {"source": "a calculated one from the Alexandria database", "space_group": "C2/m", "cell": {"a": 7.576, "b": 13.138, "c": 7.906, "beta": 108.66}, "sites": [["Na", "2a", 0, 0, 0], ["Na", "4g", 0, 0.3292, 0], ["Mn", "2d", 0, 0.5, 0.5], ["Np", "4h", 0, 0.1662, 0.5], ["Te", "4i", 0.2569, 0, 0.7261], ["Te", "8j", 0.2346, 0.3403, 0.7257]]}}, "notes_on_the_results": {"notes": ["Through its 6 Te, each Na shares edges with 6 Na, 2 Mn and 4 Np, and corners with 2 Mn and 4 Np. Through its 6 Te, Mn shares edges with 6 Na and 6 Np, and corners with 6 Na. Through its 6 Te, Np shares edges with 6 Na, 3 Mn and 3 Np, and corners with 6 Na.", "The MnTe in the mixture lies 12 meV per atom below its usual form, which is in space group P6_3/mmc (COD 1537607).", "The magnetic order is undecided, since the lowest states are too close to rank with confidence.", "Its Fermi level lies about 0.5 eV below a gap of about 0.7 eV, with 1 hole between them for every 12 atoms. DFT can miss strong correlation in the 5f bands of neptunium, so the real states at the Fermi level may be quite different."]}, "run_times": {"relaxation_and_ground_state": ["The learned potential PET-OMat, first guess at the structure, which DFT may not use (12 atoms): 10 s on 4 vCPUs (AMD EPYC).", "r²SCAN+rVV10 single point (12 atoms, 3×3×3 k-mesh, spin-polarised): 59 s on 4 vCPUs (AMD EPYC).", "r²SCAN+rVV10 single point, 20 runs (spin-polarised): from 22 s (12 atoms, 100 k-points, light settings) to 42 min (48 atoms, 80 k-points) on 16 vCPUs, summing to 1.8 h.", "r²SCAN+rVV10 single point (12 atoms, 320 k-points, spin-polarised): 31 min on 32 vCPUs (Intel Xeon).", "r²SCAN+rVV10 relaxation, 2 runs (12 atoms, spin-polarised): 4.5 min (108 k-points, 6 steps) and 6.8 min (60 k-points, 5 steps) on 16 vCPUs (Intel Xeon).", "r²SCAN+rVV10 relaxation (12 atoms, 256 k-points, spin-polarised, 5 steps): 24 min on 32 vCPUs (Intel Xeon).", "r²SCAN+rVV10 single point, with its SCF unconverged (12 atoms, 320 k-points, spin-polarised): 31 min on 16 vCPUs (Intel Xeon).", "r²SCAN+rVV10 relaxation, with its SCF unconverged (12 atoms, 256 k-points, spin-polarised, 3 steps): 31 min on 16 vCPUs (Intel Xeon).", "r²SCAN+rVV10 single point with band energies, 2 runs (12 atoms, 320 k-points, spin-polarised): 3.1 min (bands at 39 k-points) and 4.5 min (bands at 189 k-points) on 16 vCPUs (Intel Xeon).", "r²SCAN+rVV10 single point with density of states (12 atoms, 4×4×4 k-mesh, 8×8×8 k-mesh for the density of states, spin-polarised): 68 s on 16 vCPUs (Intel Xeon).", "r²SCAN+rVV10+SOC single point with density of states (12 atoms, 4×4×4 k-mesh, 8×8×8 k-mesh for the density of states): 12 min on 16 vCPUs (Intel Xeon).", "Together these used 82 vCPU-hours."]}}